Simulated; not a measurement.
{"formula": "CaPb2TeO6", "space_group": "P2_1/c", "property": "refractive index and optical absorption", "method": {"name": "r²SCAN by independent particles, moved to HSE06's gap, without excitons, local fields, phonons or spin–orbit coupling", "program": "dft", "known_error": "In our tests on 54 crystals with direct gaps over 1.2 eV, it missed the refractive index measured below the gap by 3% on average, while Abbe numbers were about a quarter too high, and absorption near the edge was often only half the measured."}, "notes": ["The onsets share the error of HSE06's gap. In our tests on 56 compounds of Tl, Pb or Bi, HSE06 without spin–orbit coupling missed the measured gap by 0.5 eV on average, and was usually too wide.", "Coordinates of k are in the reciprocal axes of the conventional cell.", "The remaining notes are on the crystal's structure and ground state.", "The gap in r²SCAN is typically 20 to 30% too narrow, by our tests.", "With spin–orbit coupling a gap in r²SCAN is usually too narrow, so it needn't be nearer the real one than the gap without."], "caution": "Some of these results are doubtful; see the notes after them.", "structure": {"cell": {"a": 5.69, "b": 6.109, "c": 10.125, "beta": 124.31}, "sites": [["Ca", "2a", 0, 0, 0], ["Pb", "4e", 0.2249, 0.0536, 0.7292], ["Te", "2d", 0.5, 0, 0.5], ["O", "4e", 0.2147, 0.1854, 0.4907], ["O", "4e", 0.2524, 0.7557, 0.4566], ["O", "4e", 0.3234, 0.0423, 0.273]], "relaxed_in": "r²SCAN", "starting_structure": "a calculated one from the Alexandria database"}, "values": {"refractive_index_at_long_wavelengths": 2.15, "electronic_permittivity": 4.64, "refractive_index_at_589_nm": 2.22, "refractive_index_at_589_nm_by_polarisation": {"along b": 2.2, "at 22° from c": 2.22, "at 13° from a": 2.25}, "birefringence_at_long_wavelengths": 0.042, "birefringence_at_589_nm": 0.049, "abbe_number": 24, "onset_of_direct_absorption_at_1_per_μm_eV": 4.35, "onset_above_band_gap_eV": 0.0, "onset_of_direct_absorption_at_10_per_μm_eV": 4.57, "direct_absorption_at_589_nm_per_μm": 0, "efficiency_of_an_ideal_solar_cell_0.5_μm_thick_by_direct_absorption_percent": 0.0}, "ground_state": {"method": "r²SCAN", "program": "dft", "energy_above_hull_meV_per_atom": 9, "magnetic_order": "none"}, "notes_on_the_results": {"notes": ["Every transition is moved up by 0.72 eV, which makes the least direct gap 4.35 eV, as in HSE06. That is also its band gap.", "The transition across r²SCAN's least direct gap, at the zone-boundary point k = (0.5, 0.5, −0.5), is allowed: its Kane energy 2|p|²/m is 2.51 eV, as a mean over polarisations. Several states lie at each end, and the Kane energy is summed over those at one end.", "Up to 11 eV, the mean ε₂, smoothed by 0.1 eV, has peaks of 3.8 at 5.3 eV, 7.4 at 6.7 eV and 4.5 at 10.3 eV.", "Spin–orbit coupling, which is left out, narrows the least direct gap by 0.35 eV, and may move the onsets by as much.", "The remaining notes are on the crystal's structure and ground state.", "The crystal lies 9 meV per atom above another structure of this formula, one from OQMD in space group P2_1/c too but with its atoms arranged differently."]}, "run_times": {"this_property": ["HSE06 single point with band energies (20 atoms, 24 k-points, bands at 6 k-points): 38 s on 16 vCPUs (Intel Xeon).", "r²SCAN single point with independent-particle optics (20 atoms, 60 k-points, 162 bands, k·p interpolation between the k-points): 1.7 min on 4 vCPUs (Intel Xeon).", "r²SCAN single point with independent-particle optics (20 atoms, 60 k-points, 1 k-point for the optics, 46 empty bands): 41 s on 4 vCPUs (Intel Xeon).", "Together these used 20 vCPU-minutes."]}}